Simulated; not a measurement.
{"formula": "BaCuSi2P3", "space_group": "P2_1/m", "property": "point defect", "of": {"defect": "C on P's site", "site": ["P", "2e", 0.9147, 0.25, 0.3685]}, "method": {"name": "DD-RSH-CAM supercell at one k-point, with the atoms held where r²SCAN left them after a search in PBEsol, and corrected for its size", "program": "VASP 6.6.1, with our DFT code for the band gap and the permittivities, and pydefect 0.10.1 for the correction", "known_error": "Four deep acceptors' levels were 0.4 to 1.2 eV deeper than measured."}, "notes": ["Charges from +1 to −1 were calculated, in a supercell of 56 atoms whose images lie 9.5 Å apart. There, at one mean-value k-point, away from Γ, VASP relaxed nine defect structures with PBEsol, and then, with r²SCAN, the best at each charge that the defect held. A relaxation stops, often at its first step in the second functional, once it is predicted to gain under 4 meV more in the first or 8 meV in the second, and that gain is counted. One that runs out of steps may have up to 50 meV left. The size correction (after Kumagai and Oba) uses a static permittivity of 13.0 to 17.2 by axis. Of two sites it is on the one that is lowest at a charge of −1, by 0.39 eV in PBEsol. Its other charges were started only there, and on another site its levels may differ.", "Only the nearest neighbours are listed, so longer bonds may be left out."], "caution": "Some of these results are doubtful; see the notes after them.", "values": {"host_band_gap_eV": 1.28, "stable_charges": [0, -1], "transition_levels": [{"charges": "0/-1", "above_valence_band_eV": null, "below_conduction_band_eV": null}]}, "structure": {"cell": {"a": 4.56, "b": 10.198, "c": 6.97, "beta": 109.24}, "sites": [["Ba", "2e", 0.2207, 0.25, 0.0088], ["Cu", "2e", 0.4138, 0.25, 0.5973], ["Si", "4f", 0.231, 0.559, 0.5274], ["P", "2e", 0.9147, 0.25, 0.3685], ["P", "4f", 0.3785, 0.5539, 0.2467]], "relaxed_in": "r²SCAN", "starting_structure": "a calculated one from the Open Quantum Materials Database"}, "ground_state": {"method": "r²SCAN", "program": "our DFT code", "energy_above_hull_meV_per_atom": 8, "magnetic_order": "none"}, "notes_on_the_results": {"notes": ["VASP then ran DD-RSH-CAM on three of the defect's structures and on the perfect cell, with the atoms held. Those are the states that were stable in r²SCAN or might become so, and the hybrid hasn't tested any other charge. The valence-band top is the perfect cell's highest level, moved by r²SCAN's step from its k-point to the true top, and the gap of 1.3 eV is DD-RSH-CAM's by our DFT code. DD-RSH-CAM's share of exact exchange falls from 100% at short range to 10% at long range, which is the inverse of the crystal's electronic permittivity, and is half way between at 0.4 Å. In our tests DD-RSH-CAM gives Cu₂O its measured gap, but makes those of CuCl, CuBr and CuI 0.5 to 0.8 eV too wide.", "A carrier is widely spread in the hybrid. In so small a cell its exchange with itself and the size correction then make its level too deep, so that isn't settled. In our tests such acceptors came out 0.15 to 0.35 eV deeper than measured.", "As the Fermi level rises through the gap, the defect's charge goes from 0 to −1. (0/−1) isn't settled, and came out 0.08 eV above the valence-band top and 1.20 eV below the conduction-band bottom. No positive state was found to be stable in the gap (though the crossing (+1/0) lies only 0.10 eV inside the valence band).", "Counting from the valence-band top, the study from r²SCAN's energies, in HSE06's gap of 1.1 eV, has (0/−1) shallow, about 0.033 eV from the valence-band top by a hydrogen-like model.", "At a charge of −1, it has 2 Si at 1.84 Å and 1 Cu at 2.02 Å, where P had 2 Si at 2.25 Å and 1 Cu at 2.31 Å, and lies 0.3 Å off the site. At a charge of 0, with one unpaired electron and 42% of the atoms' spin on five P, one Cu and one Si, it has 2 Si at 1.83 Å and 1 Cu at 2.02 Å, where P had 2 Si at 2.25 Å and 1 Cu at 2.31 Å, and lies 0.3 Å off the site.", "At a charge of 0 a carrier has a wide orbital, which in so small a cell gains up to 0.18 eV too much by exchange with itself, so it may be bound that much less.", "The remaining notes are on the crystal's structure and ground state.", "At its size, the gap in r²SCAN is typically 20 to 40% too narrow, by our tests, and can be under half the real one."]}, "run_times": {"this_property": ["Our DFT code, r²SCAN DFPT permittivity and Born charges with their ground state (14 atoms, 90 k-points, further k-points of its own for the field's response): 91 s on 16 vCPUs (AMD EPYC).", "Our DFT code, RPA@r²SCAN dielectric matrix at one q-point with its ground state (14 atoms, 3 k-points, 1,276 empty bands, 150 eV screening cutoff): 33 s on 16 vCPUs (AMD EPYC).", "Our DFT code, DD-RSH-CAM single point (14 atoms, 48 k-points): 2.6 min on 16 vCPUs (AMD EPYC).", "Our DFT code, DD-RSH-CAM's screened stand-in single point with band energies (14 atoms, 48 k-points, bands at 2 k-points): 3.2 min on 16 vCPUs (AMD EPYC).", "Our DFT code, r²SCAN single point (14 atoms, 40 k-points): 11 s on 4 vCPUs (AMD EPYC).", "Our DFT code, HSE06 single point with band energies (14 atoms, 48 k-points, bands at 2 k-points): 2.7 min on 16 vCPUs (AMD EPYC).", "Our DFT code, r²SCAN single point with band energies (14 atoms, 81 k-points, bands at 4 k-points): 10 s on 4 vCPUs (AMD EPYC).", "Our DFT code, r²SCAN DFPT Γ-point phonons, permittivity and Born charges with their ground state (14 atoms, 90 k-points, further k-points of its own for the field's response): 2.5 min on 16 vCPUs (AMD EPYC).", "pydefect, finite-size charge corrections, 12 runs: 2 to 3 s each on 4 vCPUs (AMD EPYC), summing to 26 s.", "Its runs, timed or not, include those on the perfect crystal, and the semilocal search for the defect's structures."]}}